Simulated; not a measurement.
{"formula": "Mg3Sb2", "space_group": "P-3m1", "property": "relaxed structure and ground state", "method": {"name": "OFR2", "program": "VASP 6.6.1", "in_general": "The crystal is relaxed with density functional theory in VASP, a plane-wave PAW code, using OFR2, a meta-GGA functional that takes the density's Laplacian in place of the orbitals' kinetic energy, with spin. DFT starts from a learned potential's guess (PET-MAD or PET-OMat) where that lies near the starting structure, and from the starting structure too where the guess goes far. A few collinear magnetic orders are tried wherever a moment survives, and the relaxation keeps the starting symmetry unless such an order lowers it. All this is at 0 K, for perfectly ordered crystals, without zero-point energy, spin–orbit coupling, a Hubbard U or long-range dispersion forces. VASP gives the energies, forces and stresses, and our own optimiser moves the atoms and the cell, with the stress corrected for the finite cutoff. In our tests 14 of 17 magnets with up to four atoms gave a result, for 4 to 38 core-hours each, and most larger ones hadn't after three hours on 16 CPUs. Its stress missed its energy's slope by enough to move the volumes of elemental H, Mn and Fe by 4 to 5%, and its forces on Zr were noisy by up to 0.08 eV/Å. Two elements that it doesn't take here converged in it to energies that seem too low by over 0.1 eV per atom, and a compound could do the same.", "caveats": ["In our tests this functional took one or more elements, which it isn't run on, to energies that seem too low by over 0.1 eV per atom. A compound could do the same."]}, "structure": {"cell": {"a": 4.529, "c": 7.175}, "sites": [["Mg", "1a", 0, 0, 0], ["Mg", "2d", "1/3", "2/3", 0.3674], ["Sb", "2d", "1/3", "2/3", 0.7737]], "relaxed_in": "OFR2", "starting_structure": "a measured one from the Crystallography Open Database", "before_relaxation": {"space_group": "P-3m1", "cell": {"a": 4.573, "c": 7.229}, "sites": [["Mg", "1a", 0, 0, 0], ["Mg", "2d", "1/3", "2/3", 0.37], ["Sb", "2d", "1/3", "2/3", 0.765]]}}, "values": {"volume_Å3_per_atom": 25.49, "density_g_per_cm3": 4.12, "formation_energy_eV_per_atom": -0.433, "band_gap_eV": 0.41, "least_direct_gap_eV": 1.55, "magnetic_order": "none"}, "measured": ["Measured at an unlisted temperature: a = 4.573 Å and c = 7.229 Å (Zeitschrift für Physikalische Chemie, Abteilung B: Chemie der Elementarprozesse, Aufbau der Materie 21, 138, 1933; COD 1539534). Cells that old were often given in kX units, and so may be 0.2% too short. The relaxed volume is 2.6% smaller. In the measured cell, the relaxed fractional coordinates put every atom within 0.07 Å of its measured place."], "notes_on_the_results": {"notes": ["Relaxed Mg₃Sb₂: space group P-3m1, 5 atoms in the primitive cell, 25.49 Å³ per atom, 4.12 g/cm³", "Neighbours: Mg1 has 6 Sb at 3.08 Å [octahedron, angles 85 to 95°]. Mg2 has 4 Sb (3 at 2.80 and 1 at 2.92 Å) and 3 Mg at 3.23 Å. Sb has 7 Mg (3 at 2.80, 1 at 2.92 and 3 at 3.08 Å).", "Formation energy: −0.433 eV per atom, from hcp Mg (space group P6_3/mmc) and rhombohedral Sb (space group R-3m).", "Magnetism: no moments survive from a start with parallel spins.", "Band gap (OFR2): 0.41 eV, indirect, from Γ to a point near k = (0.42, 0, 0.34). The least direct gap is 1.55 eV, at M. Here k is in the reciprocal axes of the conventional cell."]}, "run_times": {"this_calculation": ["VASP, OFR2 single point, 2 runs (5 atoms): 3.9 min (48 k-points, spin-polarised, light settings) and 5.0 min (240 k-points) on 4 vCPUs (AMD EPYC).", "The learned potential PET-OMat, finite-difference Hessian to precondition DFT's relaxation, 2 runs (5 atoms): 10 to 13 s each on 4 vCPUs.", "VASP, OFR2 relaxation, 2 runs (5 atoms): 4.4 min (100 k-points, 3 steps) and 19 min (240 k-points, 9 steps) on 16 vCPUs (AMD EPYC).", "VASP, OFR2 single point with band energies (5 atoms, 240 k-points, bands at 184 k-points): 2.9 min on 16 vCPUs (AMD EPYC).", "Together these used 7.7 vCPU-hours."]}}